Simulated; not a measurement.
{"formula": "BaMgF4", "space_group": "Cmc2_1", "property": "the elastic constants, and the bulk, shear and Young's moduli, in HSE06+D3", "method": {"name": "small strains in HSE06, starting from the crystal as relaxed in HSE06+D3", "program": "dft", "run_in": "HSE06+D3", "as_run": ["The DFT code strained the relaxed crystal in HSE06+D3. Its stresses are corrected for a coarse k-mesh by runs of r²SCAN+rVV10."], "by_quantity": ["bulk modulus: HSE06+D3, Hill's mean"], "in_general": "The crystal is relaxed in HSE06, with D3 dispersion if its ground state is in HSE06+D3 or has layers, chains or molecules, and strained slightly along each independent direction, in its magnetic order. Each cell's atoms are relaxed on a coarse k-mesh, and r²SCAN's change of stress on a fine one corrects for that, except in magnetic, correlated or nearly gapless insulators. The moduli are Hill's means at 0 K. The DFT code relaxes the crystal and each strained cell's atoms, and gives the stresses. Our own scripts combine them and fit the constants."}, "notes": ["The DFT code strained the relaxed crystal in HSE06+D3. Its stresses are corrected for a coarse k-mesh by runs of r²SCAN+rVV10."], "values": {"bulk_modulus_in_HSE06+D3_in_GPa": 63, "shear_modulus_in_HSE06+D3_in_GPa": 34, "Young's_modulus_in_HSE06+D3_in_GPa": 87}, "structure": {"cell": {"a": 4.091, "b": 14.433, "c": 5.794}, "sites": [["Ba", "4a", 0, 0.1485, 0], ["Mg", "4a", 0, 0.4145, 0.0385], ["F", "4a", 0, 0.0788, 0.5483], ["F", "4a", 0, 0.3034, 0.2335], ["F", "4a", 0, 0.3343, 0.7721], ["F", "4a", 0, 0.4743, 0.351]], "relaxed_in": "HSE06+D3", "starting_structure": "a measured one from the Crystallography Open Database"}, "notes_on_the_results": {"notes": ["Elastic constants in GPa (atoms relaxed under strains of about 1%, x along a and y in the plane of a and b): C₁₁ = 145, C₁₂ = 36.3, C₁₃ = 68.6, C₂₂ = 83.2, C₂₃ = 28.3, C₃₃ = 103, C₄₄ = 24.2, C₅₅ = 56.9, C₆₆ = 33.5.", "A polycrystal, by Hill's mean: bulk modulus 62.6 GPa, shear modulus 34.1 GPa, Young's modulus 86.7 GPa, Poisson's ratio 0.27.", "Held at the hybrid's lattice and not its own, and with its atoms relaxed, r²SCAN+rVV10 gives a bulk modulus of 61.1 GPa and a shear modulus of 35.3 GPa."]}, "run_times": {"this_calculation": ["r²SCAN+rVV10 relaxation in a fixed cell for the elastic constants, 7 runs (12 atoms, 135 k-points): from 34 s (6 steps) to 57 s (7 steps) on 16 vCPUs, summing to 5.2 min.", "HSE06+D3 relaxation in a fixed cell for the elastic constants, 6 runs (12 atoms, 36 k-points): from 95 s to 3.4 min (both of those: 5 steps) on 16 vCPUs, summing to 16 min.", "r²SCAN+rVV10 single point for the elastic constants, 12 runs (12 atoms): from 8 s (36 k-points) to 22 s (135 k-points) on 4 vCPUs (AMD EPYC), summing to 2.8 min.", "Together these used 5.8 vCPU-hours."]}}